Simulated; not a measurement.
{"reaction": "Ga(OMe)3 + H2S → Ga(OMe)2(SH) + MeOH", "what": "Exchange of OMe in trimethoxogallium with H2S, in the gas", "ligands": {"OMe": "methoxo", "SH": "sulfanyl"}, "about": "Each species is calculated as one uncharged molecule in vacuum, in its lowest form found, whatever its form in a real solid, liquid or vapour. Molecules are chosen to fill series, and some have never been made.", "series": ["Exchange of OMe in M(OMe)3 with H2S, in the gas", "Exchange of X in GaX3 with H2S, in the gas", "Exchange of OMe in Ga(OMe)3 with a co-reactant, in the gas"], "method": {"program": "The DFT code, in Gaussian basis sets, with all electrons and scalar relativity (X2C).", "structures": "Shapes, conformers and spins were searched with the learned potential OrbMol-v2. The lowest few of each spin were then relaxed in PBE0-D3(BJ), which also gave the harmonic vibrations. That used x2c-TZVPPall on C and H, and the energies' basis on other atoms.", "energies": "Single points on those structures, each with a search for lower electronic states, in x2c-TZVPPall (quadruple zeta from K on) with added diffuse functions, and with no counterpoise correction. Open shells are unrestricted, and so is a singlet where that lowers it. Each species has the spin that is lowest in ωB97M-V, which is the main method. ωB97M(2) is a double hybrid.", "CCSD(T)": "On restricted Hartree–Fock orbitals, in x2c-TZVPPall, plus MP2's change on going to x2c-QZVPPall with added diffuse functions. Hf to Hg instead have cc-pwCVTZ-PP and cc-pwCVQZ-PP, with core potentials. The valence is correlated, with any shells just under it, and the rest is frozen. It isn't extrapolated to a complete basis.", "thermal_terms": "An ideal gas at 1 bar, of rigid rotors with PBE0-D3(BJ)'s unscaled harmonic vibrations. The entropy of modes under about 100 cm⁻¹ is damped by Grimme's formula. Only one conformer counts, so entropies and free energies of floppy molecules are rough. All the methods share these terms, and the spin–orbit shift.", "charges_and_bond_orders": "Intrinsic charges and spin populations come from the DFT code's own form of intrinsic atomic orbitals, and bond orders are Wiberg–Mayer indices in similar orbitals.", "spin_orbit_coupling": "Only degenerate radicals' first-order lowering is counted, from their PBE0 orbitals, or for a free atom from the DFT code's built-in PBE atom."}, "check_against_measurements": "This reaction counts as unchecked, as the check had too few cases like it. On 30 measured exchange enthalpies (nearly all the mean, per ligand, of replacing all of a centre's halides, methyls or hydrides with HF or water), ωB97M-V is off by a mean of 5 kJ/mol (11%), and passes the marks that were set beforehand.", "check_of_the_search": "Of 139 random reactions that were searched again, with 2.5 times the effort and other random starts, 0 of 263 species and 2 of 32 saddles came out over 4 kJ/mol lower. The largest fall in a barrier was 41 kJ/mol (13%). The reaction enthalpies moved by a mean of 0.1 kJ/mol (0.04%). That leaves out 1 whose repeat hadn't ended.", "products_less_reactants": {"enthalpy_at_298_K_kJ_per_mol": {"ωB97M-V": -37.7, "PBE0-D3(BJ)": -44.5, "r²SCAN-D4": -38.8, "ωB97M(2)": -35.7, "CCSD(T)": -34.4}, "agreement": "The 5 values agree on its sign. They span 10 kJ/mol, or 27% of ωB97M-V's.", "its_parts_kJ_per_mol": {"ωB97M-V electronic energy": -45.8, "spin–orbit shift": 0.0, "PBE0-D3(BJ) zero-point energy": 10.5, "heating to 298 K": -2.4}, "PBE0-D3(BJ)_entropy_at_298_K_J_per_mol_K": 14, "ωB97M-V_Gibbs_energy_at_1_bar_kJ_per_mol": {"298 K": -42, "500 K": -46, "700 K": -51}, "D3(BJ)_dispersion's_part_of_PBE0's_value_kJ_per_mol": -0.7}, "barrier": {"path": "One step, in the reactant's spin, in which one molecule of the co-reactant binds to the centre, and passes a hydrogen to the leaving ligand's donor atom. No other mechanism was searched, and one may be faster. Any complex of the two reactants isn't calculated here. Where a Lewis acid meets a base such as NH3 or H2O, the barrier from their complex can be higher by 100 kJ/mol or more.", "search": "It's the lowest found in 32 tries with the learned potential OrbMol-v2, refined in PBE0-D3(BJ). Only the potential's own saddle, which lies close by, was followed downhill to both sides.", "check_against_measurements": "This kind of step is unchecked, as the check had no such case. A check on 9 measured activation energies (of β-hydride elimination from alkyls of B, Al and Ga, and of the decay of SiH4, Si2H6 and GeH4) missed its marks, as only 5 gave a saddle in PBE0. With ωB97M-V added for such saddles, 9 of the same cases give one, and ωB97M-V is off by a mean of 10 kJ/mol (6.3%), and most on Si2H6, whose saddle lies under its products. Its changes between like molecules are 83% off, and too few are clear for a verdict.", "notes": ["The saddle lies below the separate reactants, which first bind to each other."], "from_the_separate_reactants_to_the_saddle_without_tunnelling": {"enthalpy_at_298_K_kJ_per_mol": {"ωB97M-V": -19.3, "PBE0-D3(BJ)": -34.1, "r²SCAN-D4": -38.3, "ωB97M(2)": -18.0, "CCSD(T)": -17.5}, "agreement": "The 5 values agree on its sign. They span 21 kJ/mol, or 107% of ωB97M-V's.", "its_parts_kJ_per_mol": {"ωB97M-V electronic energy": -16.8, "spin–orbit shift": 0.0, "PBE0-D3(BJ) zero-point energy": 2.3, "heating to 298 K": -4.8}, "PBE0-D3(BJ)_entropy_at_298_K_J_per_mol_K": -158, "ωB97M-V_Gibbs_energy_at_1_bar_kJ_per_mol": {"298 K": 28, "500 K": 60, "700 K": 91}, "D3(BJ)_dispersion's_part_of_PBE0's_value_kJ_per_mol": -11.8}, "saddle_in_PBE0-D3(BJ)": {"imaginary_wavenumber_cm⁻¹": 480, "breaking": [{"bond": "S–H", "length_Å": 1.48, "order": 0.68}, {"bond": "Ga–O", "length_Å": 1.868, "order": 0.59}], "forming": [{"bond": "O–H", "length_Å": 1.466, "order": 0.23}, {"bond": "Ga–S", "length_Å": 2.487, "order": 0.48}], "moving_hydrogen's_intrinsic_charge_e": 0.23, "centre's_intrinsic_charge_e": 1.14, "atoms_Å": "Ga 0.000 0.000 0.000; C 1.302 -0.619 -2.374; O 0.403 0.238 -1.713; H 0.828 -1.567 -2.654; H 1.637 -0.127 -3.292; H 2.187 -0.850 -1.771; C -0.643 2.819 0.244; O -0.864 1.501 0.701; H -0.658 2.880 -0.848; H 0.323 3.190 0.599; H -1.425 3.467 0.647; C 0.763 -1.164 2.391; O 1.097 -0.920 1.049; H 1.602 -1.678 2.867; H -0.120 -1.809 2.486; H 0.571 -0.241 2.950; S -2.355 -0.768 0.221; H -2.040 0.645 0.526; H -2.556 -0.507 -1.081"}}, "rates": {"method": "Transition-state theory for this one path, with no tunnelling or recrossing, for a free precursor molecule in 100 Pa of the co-reactant. It's capped where the step or its reverse would outrun the collisions of hard spheres 5 Å across. Where the two bind by over about 90 kJ/mol, most of the precursor can be held as their complex, and reacts more slowly than this. It's the forward rate alone, in the high-pressure limit, so a small molecule at a reactor's pressure can be far slower, and a surface far faster. The rates aren't checked against measurements, and an error of 10 kJ/mol changes one 8-fold at 300 °C. The methods share their entropies, whose error can be tenfold too, and isn't in the spread.", "200 °C": {"log10_of_the_rate_per_s": {"ωB97M-V": 3.8, "PBE0-D3(BJ)": 5.5, "r²SCAN-D4": 5.9, "ωB97M(2)": 3.7, "CCSD(T)": 3.6}, "spread_across_methods_in_powers_of_ten": 2.3, "in_ωB97M-V": {"set_by": "the saddle", "ΔH_kJ_per_mol": -19, "log10_of_the_prefactor_of_exp(−ΔH/RT)_per_s": 1.8}}, "300 °C": {"log10_of_the_rate_per_s": {"ωB97M-V": 3.6, "PBE0-D3(BJ)": 4.9, "r²SCAN-D4": 5.3, "ωB97M(2)": 3.4, "CCSD(T)": 3.4}, "spread_across_methods_in_powers_of_ten": 1.9, "in_ωB97M-V": {"set_by": "the saddle", "ΔH_kJ_per_mol": -18, "log10_of_the_prefactor_of_exp(−ΔH/RT)_per_s": 1.9}}, "400 °C": {"log10_of_the_rate_per_s": {"ωB97M-V": 3.4, "PBE0-D3(BJ)": 4.5, "r²SCAN-D4": 4.8, "ωB97M(2)": 3.3, "CCSD(T)": 3.2}, "spread_across_methods_in_powers_of_ten": 1.6, "in_ωB97M-V": {"set_by": "the saddle", "ΔH_kJ_per_mol": -17, "log10_of_the_prefactor_of_exp(−ΔH/RT)_per_s": 2.1}}}, "species": [{"species": "Ga(OMe)3", "name": "trimethoxogallium", "formula": "C3H9GaO3", "spin": "singlet", "starts_relaxed": {"by the learned potential": 32, "by DFT, until clearly higher": 1}, "in_PBE0-D3(BJ)": {"bonds_to_the_centre": [{"ligand": "OMe", "count": 3, "distances_Å": {"Ga–O": 1.76}, "bond_order": 0.84, "relaxed_force_constant_N_per_m": 395, "ligand's_intrinsic_charge_e": -0.42}], "angles_degrees": {"O–Ga–O": [120]}, "centre's_charge_e": {"intrinsic": 1.27, "Bader": 1.88}, "dipole_moment_D": 0.0, "highest_filled_level_eV": -7.85, "orbital_gap_eV": 6.95, "zero_point_energy_kJ_per_mol": 328.5, "entropy_at_298_K_J_per_mol_K": 441, "strongest_harmonic_infrared_bands_[cm⁻¹,km/mol]": [[665, 191], [1113, 666], [1209, 51], [3013, 252], [3086, 185]], "atoms_Å": "Ga 0.000 0.000 0.000; C 0.867 -0.958 -2.456; O 0.198 0.064 -1.748; H 0.190 -1.392 -3.197; H 1.725 -0.533 -2.985; H 1.229 -1.764 -1.810; C -1.374 2.407 0.144; O -0.844 1.298 0.838; H -1.217 2.353 -0.938; H -0.907 3.326 0.512; H -2.450 2.473 0.330; C 0.507 -1.449 2.313; O 0.644 -1.363 0.910; H 1.498 -1.490 2.774; H -0.028 -2.367 2.570; H -0.036 -0.603 2.745"}}, {"species": "H2S", "name": "hydrogen sulfide", "formula": "H2S", "smiles": "S", "spin": "singlet"}, {"species": "Ga(OMe)2(SH)", "name": "dimethoxo(sulfanyl)gallium", "formula": "C2H7GaO2S", "spin": "singlet", "starts_relaxed": {"by the learned potential": 32, "by DFT, until clearly higher": 3}, "in_PBE0-D3(BJ)": {"bonds_to_the_centre": [{"ligand": "OMe", "count": 2, "distances_Å": {"Ga–O": 1.768}, "bond_order": 0.83, "relaxed_force_constant_N_per_m": 377, "ligand's_intrinsic_charge_e": -0.43}, {"ligand": "SH", "count": 1, "distances_Å": {"Ga–S": 2.175}, "bond_order": 1.07, "relaxed_force_constant_N_per_m": 228, "ligand's_intrinsic_charge_e": -0.19}], "angles_degrees": {"O–Ga–O": [117], "O–Ga–S": [121, 122]}, "centre's_charge_e": {"intrinsic": 1.03, "Bader": 1.68}, "dipole_moment_D": 0.46, "highest_filled_level_eV": -7.75, "orbital_gap_eV": 6.77, "zero_point_energy_kJ_per_mol": 243.7, "entropy_at_298_K_J_per_mol_K": 422, "strongest_harmonic_infrared_bands_[cm⁻¹,km/mol]": [[654, 84], [1110, 307], [1125, 133], [3016, 85], [3089, 91]], "atoms_Å": "Ga 0.000 0.000 0.000; C -0.927 2.265 1.329; O -0.930 1.496 0.150; H -0.080 2.043 1.989; H -0.873 3.324 1.063; H -1.849 2.100 1.897; C -0.947 -0.399 -2.577; O -0.128 -0.869 -1.526; H -1.718 -1.141 -2.800; H -0.338 -0.257 -3.475; H -1.441 0.550 -2.345; S 1.272 -0.741 1.600; H 1.667 -1.786 0.853"}}, {"species": "MeOH", "name": "methanol", "formula": "CH4O", "smiles": "CO", "spin": "singlet"}], "run_times": ["search over shapes, conformers and spins, with the learned potential OrbMol-v2, 4 runs (3 to 16 atoms): 13 to 111 s each on 4 vCPUs (AMD EPYC).", "PBE0-D3(BJ) relaxations and vibrations, in the DFT code (16 atoms): 135 s on 8 vCPUs (AMD EPYC).", "single points in four functionals, with PBE0's charges and bond orders, in the DFT code, 2 runs (16 to 19 atoms): 100 to 110 s each on 8 vCPUs (AMD EPYC).", "PBE0-D3(BJ) relaxations and vibrations, in the DFT code, 3 runs (3 to 13 atoms): 8 to 297 s each on 4 vCPUs (AMD EPYC).", "single points in four functionals, with PBE0's charges and bond orders, in the DFT code, 3 runs (3 to 13 atoms): 10 to 122 s each on 4 vCPUs (AMD EPYC).", "CCSD(T) in a triple-zeta basis, and MP2 in a quadruple-zeta one, in the DFT code, 3 runs (13 to 19 atoms): 85 to 583 s each on 16 vCPUs (AMD EPYC).", "CCSD(T) in a triple-zeta basis, and MP2 in a quadruple-zeta one, in the DFT code, 2 runs (3 to 6 atoms): 5 to 7 s each on 4 vCPUs (AMD EPYC).", "search for the saddle point, with the learned potential OrbMol-v2 (19 atoms): 401 s on 4 vCPUs (AMD EPYC).", "PBE0-D3(BJ) saddle search and vibrations, in the DFT code (19 atoms): 158 s on 8 vCPUs (AMD EPYC)."]}